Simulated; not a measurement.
{"material": "amorphous B₆₈C₃₂ at 1.972 g/cm³", "family": "covalent amorphous films", "design": {"base": "B", "second": "C", "second_percent": 32, "third": null, "third_percent": 0, "fourth": null, "fourth_percent": 0, "packing": 72}, "nominal_atomic_percent": {"B": 68.0, "C": 32.0}, "method": "One cell of this glass, which learned potentials quenched from the melt and DFT then relaxed. One cell's values scatter about the glass's. Springs hindered gas molecules from forming while it was hot, and where there is Si they also hinder any O from bonding to C or H. The density is an input. So fast a quench leaves far more dangling bonds than a real film has, and the composition may really crystallise or unmix. VASP then calculated the cells in r²SCAN+rVV10 at one k-point, without spin. A cell counts as relaxed if no force is over 0.15 eV/Å. A learned potential proposes how the ions follow a strain or a field, and directions in which it slides are pinned. That can leave one cell's modulus a fifth too high. The moduli are Voigt's averages, an upper bound. Neighbours are counted within 0.4 Å of the sum of their covalent radii but not across four-membered rings, and their means are over the atoms other than hydrogen. The mean bond length averages each kind of bond's median, and leaves out bonds to hydrogen. The formation energy is from the elements' crystals and molecules, whose runs had their own cutoff and k-meshes, with no correction. The electrons' responses are plain r²SCAN's. The spectrum is of independent electrons on a finer mesh, with the empty bands raised by HSE06's shift. The index is at 633 nm, from ε∞ in a finite field, with that spectrum's dispersion. A defect's absorption can pull a cell's index below √ε∞.", "check_against_measurements": {"summary": "Against measurements on deposited films, at their measured densities, this method's mean error, and its root-mean-square error in a change, were: Young's modulus 15% high and 31% (9 cases, and 4 with no value); index 31% high and 76% (10 cases, and 7 with no value); dielectric constant κ 4% low and 23% (13 cases, and 1 with no value). Over amorphous materials of all sorts, they were 1% high and 2% for 50 bond lengths, and 1% high and 13% for 53 coordination numbers. The index did no better than predicting no change. No formation energy or thermal conductivity was compared.", "properties": {"Young's modulus": {"bar": "missed, with an error in a change of 31%, against a bar of 22% and 143% for predicting no change", "least_change_taken_as_resolved": "37%"}, "dielectric constant κ": {"bar": "missed, with an error in a change of 23%, against a bar of 15% and 40% for predicting no change", "least_change_taken_as_resolved": "27%"}, "mean bond length": {"bar": "missed, with an error in a change of 2.7% among films, against a bar of 2% and 22% for predicting no change", "least_change_taken_as_resolved": "4%"}, "mean coordination number": {"bar": "missed, with an error in a change of 13% (15% among films), against a bar of 10% and 69% for predicting no change", "least_change_taken_as_resolved": "17%"}}, "failed": {"refractive index": "an error in a change of 76%, against a bar of 3.5% and 18% for predicting no change"}}, "atoms_in_the_cell": {"B": 68, "C": 32}, "density_g_per_cm3": 1.972, "mean_coordination": 4.12, "mean_bond_length_angstrom": 1.666, "formation_energy_ev_per_atom": 0.397, "pressure_gpa": -3.527, "hse06_gap_between_levels_at_gamma_ev": 0.606, "failures": ["It gave no elastic constants. The learned potential, which proposes the ions' moves, kept sliding into other minima.", "It gave no response to a field. Its ε∞ was very uneven or far too large, as a level in the gap can make it, and is left out."], "structure_from_the_learned_potential": {"cubic_cell_side_angstrom": 9.805, "positions_angstrom": {"B": [[8.495, 3.288, 3.486], [6.902, 4.077, 3.173], [3.016, 5.622, 2.12], [9.06, 1.833, 2.644], [8.361, 5.392, 1.312], [8.22, 4.35, 8.143], [1.851, 3.301, 8.838], [3.583, 4.689, 5.95], [7.825, 6.777, 2.864], [9.339, 9.681, 7.365], [0.827, 0.175, 4.712], [1.641, 6.838, 2.13], [0.036, 6.121, 2.338], [5.532, 0.691, 5.757], [9.781, 2.212, 8.343], [8.252, 2.41, 6.044], [7.285, 9.232, 8.557], [3.203, 1.216, 3.701], [6.695, 8.483, 1.185], [5.825, 6.262, 1.936], [9.738, 8.261, 8.354], [0.442, 7.071, 6.303], [8.776, 3.753, 0.734], [1.889, 5.714, 9.403], [4.495, 7.879, 4.182], [2.002, 4.676, 6.821], [1.242, 9.408, 2.142], [2.485, 0.212, 5.048], [2.665, 4.664, 4.357], [7.904, 6.693, 7.551], [8.362, 0.662, 6.039], [0.276, 2.889, 1.362], [4.803, 6.435, 5.224], [1.85, 8.436, 4.529], [6.088, 4.514, 6.885], [2.711, 6.48, 0.769], [0.159, 5.672, 8.802], [3.634, 7.917, 2.661], [7.769, 9.163, 4.978], [4.733, 3.699, 3.489], [3.176, 8.38, 6.203], [1.651, 1.664, 4.297], [6.637, 1.03, 3.421], [9.405, 9.184, 5.598], [3.054, 2.986, 5.028], [9.213, 7.644, 4.878], [6.477, 2.628, 5.703], [1.013, 4.95, 5.195], [7.147, 2.132, 7.52], [6.048, 8.298, 6.576], [8.284, 5.081, 5.778], [0.388, 0.733, 3.132], [6.087, 7.287, 9.116], [4.491, 6.424, 3.136], [0.953, 0.947, 9.531], [9.554, 4.392, 2.188], [0.36, 3.082, 3.115], [7.753, 1.022, 0.644], [6.007, 4.127, 4.721], [4.216, 7.184, 1.288], [7.681, 3.746, 4.911], [3.319, 9.273, 3.592], [2.36, 5.86, 5.616], [0.977, 6.901, 0.544], [1.389, 3.427, 4.427], [2.088, 1.075, 7.495], [7.335, 2.35, 2.521], [4.36, 2.276, 7.386]], "C": [[1.006, 9.468, 0.593], [8.591, 2.917, 7.632], [9.138, 6.674, 3.733], [0.97, 2.464, 0.006], [9.494, 6.89, 7.74], [5.689, 7.278, 0.692], [4.324, 0.871, 6.662], [3.738, 4.893, 3.17], [4.322, 2.297, 4.025], [5.142, 5.042, 5.724], [5.619, 1.585, 4.542], [2.014, 8.262, 2.936], [0.618, 0.879, 7.933], [2.801, 2.487, 7.836], [2.904, 3.309, 6.571], [1.994, 7.411, 5.8], [7.488, 5.284, 7.104], [8.281, 2.288, 1.174], [0.661, 8.312, 9.734], [6.768, 9.649, 6.164], [7.242, 9.552, 0.244], [7.241, 8.284, 2.615], [7.055, 5.451, 2.299], [3.112, 0.142, 6.648], [7.441, 0.498, 7.429], [1.522, 4.777, 8.318], [7.208, 9.313, 3.532], [4.719, 7.851, 5.782], [6.752, 7.798, 7.93], [9.461, 5.915, 5.113], [5.811, 2.994, 7.3], [8.654, 4.896, 9.548]]}}, "structure_relaxed_by_dft": {"cubic_cell_side_angstrom": 9.805, "positions_angstrom": {"B": [[8.483, 3.255, 3.489], [6.972, 4.15, 3.234], [2.855, 5.47, 2.052], [9.203, 1.877, 2.592], [8.225, 5.283, 1.196], [8.208, 4.349, 8.086], [1.915, 3.29, 8.875], [3.588, 4.699, 5.911], [7.735, 6.856, 3.018], [9.469, 9.661, 7.318], [0.802, 0.209, 4.756], [1.602, 6.844, 2.134], [0.199, 6.047, 2.537], [5.497, 0.642, 5.722], [0.003, 2.247, 8.319], [8.255, 2.396, 6.025], [7.227, 9.239, 8.554], [3.127, 1.186, 3.653], [6.666, 8.486, 1.203], [5.796, 6.29, 1.961], [9.784, 8.279, 8.307], [0.433, 7.088, 6.397], [8.768, 3.732, 0.707], [1.846, 5.688, 9.442], [4.621, 7.735, 4.227], [2.06, 4.628, 6.889], [1.308, 9.435, 2.154], [2.445, 0.245, 5.039], [2.668, 4.673, 4.391], [7.87, 6.691, 7.574], [8.485, 0.672, 6.093], [0.306, 2.878, 1.35], [4.902, 6.399, 5.245], [1.855, 8.424, 4.561], [6.081, 4.491, 6.901], [2.713, 6.45, 0.799], [0.188, 5.661, 8.807], [3.788, 7.972, 2.805], [7.738, 9.358, 4.938], [4.62, 3.72, 3.491], [3.155, 8.4, 6.198], [1.589, 1.621, 4.4], [6.6, 1.114, 3.408], [9.363, 9.137, 5.498], [3.118, 3.096, 5.053], [9.447, 7.538, 4.901], [6.505, 2.615, 5.689], [1.007, 4.901, 5.147], [7.148, 2.099, 7.455], [5.991, 8.275, 6.593], [8.252, 5.052, 5.793], [0.386, 0.677, 3.139], [6.022, 7.3, 9.148], [4.524, 6.397, 3.17], [1.002, 0.965, 9.516], [9.463, 4.464, 2.091], [0.368, 3.31, 3.059], [7.802, 0.971, 0.634], [6.009, 4.099, 4.723], [4.167, 7.211, 1.347], [7.699, 3.755, 4.899], [3.137, 9.427, 3.1], [2.3, 5.831, 5.684], [1.057, 6.946, 0.46], [1.425, 3.367, 4.36], [2.115, 1.114, 7.527], [7.412, 2.334, 2.505], [4.408, 2.26, 7.403]], "C": [[1.072, 9.491, 0.583], [8.569, 2.904, 7.639], [9.104, 6.621, 3.763], [1.014, 2.477, 0.022], [9.456, 6.87, 7.783], [5.643, 7.291, 0.724], [4.314, 0.853, 6.615], [3.671, 4.927, 3.151], [4.252, 2.312, 4.014], [5.171, 5.014, 5.728], [5.571, 1.605, 4.534], [1.999, 8.212, 3.0], [0.641, 0.937, 7.914], [2.908, 2.494, 7.911], [2.89, 3.3, 6.587], [1.979, 7.393, 5.884], [7.448, 5.309, 7.096], [8.325, 2.231, 1.179], [0.73, 8.348, 9.686], [6.74, 9.595, 6.133], [7.201, 9.538, 0.237], [7.201, 8.33, 2.654], [7.071, 5.526, 2.311], [3.074, 0.178, 6.64], [7.427, 0.454, 7.391], [1.506, 4.74, 8.345], [7.211, 9.428, 3.501], [4.69, 7.844, 5.773], [6.676, 7.793, 7.943], [9.462, 5.802, 5.107], [5.81, 2.977, 7.276], [8.599, 4.84, 9.501]]}}, "run_times": ["melt and quenches on learned NEPs in LAMMPS, and an anneal on PET-MAD-S 1.6, 6 runs (100 atoms): 4,800 to 5,714 s each on 4 vCPUs (AMD EPYC).", "r²SCAN+rVV10 relaxation in VASP, 6 runs (100 atoms): 348 to 1,234 s each on 16 vCPUs (AMD EPYC, Intel Xeon).", "r²SCAN response to a field in VASP, with no result, 2 runs: 40 to 2,591 s each on 16 vCPUs (AMD EPYC, Intel Xeon).", "r²SCAN+rVV10 elastic constants in VASP, 5 runs (100 atoms): 607 to 1,319 s each on 16 vCPUs (AMD EPYC, Intel Xeon).", "HSE06 levels in VASP, 4 runs (100 atoms): 48 to 75 s each on 16 vCPUs (AMD EPYC, Intel Xeon).", "r²SCAN optical spectrum in VASP, 4 runs (100 atoms): 178 to 527 s each on 16 vCPUs (AMD EPYC, Intel Xeon).", "r²SCAN response to a field in VASP, 2 runs (100 atoms): 944 to 1,888 s each on 16 vCPUs (AMD EPYC).", "a step, with no result, 2 runs: 346 to 5,415 s each on 16 vCPUs (AMD EPYC).", "r²SCAN+rVV10 elastic constants in VASP, with no result: 329 s on 16 vCPUs (AMD EPYC)."]}